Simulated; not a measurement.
{"material": "NiAl(110) on O-ended PtCoO₂(0001) (delafossite structure)", "family": "metal films on ceramics with which they would react", "design": {"metal": "NiAl(110)", "substrate": "PtCoO2(0001):O"}, "interface": "NiAl(110) on O-ended PtCoO₂(0001) (delafossite structure)", "metal_structure": "caesium chloride", "model": "A clean film on a clean face, at 0 K. It is strained to a common cell with at least six of its atoms to a layer, and never to a smaller one or a multiple of that, even where the two lattices match, so it usually meets the face at many different sites. The work of adhesion is the work to part them, or twice the metal's surface energy if that is less. The contact angle follows from it by the Young–Dupré equation.", "method": "r²SCAN+rVV10 with PAW at 450 eV, in the DFT code. The learned potential PET-MAD searched for the face's reconstruction and the film's placing, and DFT relaxed the lowest that it found, with the ceramic's lower half held and the film's outer layers rigid. There is no dipole correction. Each material's crystal and surface energy, and an insulator's band edges, were calculated once beforehand, and aren't among this design's timed runs.", "check_against_measurements": {"summary": "This method failed its check. On 45 pairs that would react, changes in the work of adhesion were 1.3 J/m² from those of liquid drops, mostly read at second hand, where 0.45 was allowed and predicting none gives 0.94. Under half of the large changes had the right sign. The drops' works were divided by 0.78, for temperature. A real drop lies on the products of its reaction, while this film lies on the unreacted crystal. The angle was not scored, and the height and any barrier are unchecked.", "properties": {}}, "warnings": ["This face's ending names its highest atoms, or an ionic crystal's highest cation, which needn't make up its whole outer plane.", "The film is perfectly ordered, and none of its elements is let gather at a face. Its contact angle is only formal."], "caution": "Some of these results are doubtful; see the notes after them.", "work_of_adhesion_J_per_m2": 3.31, "work_to_part_J_per_m2": 3.31, "work_to_part_before_sides_relax_J_per_m2": 4.09, "work_to_part_by_PET_MAD_J_per_m2": 2.59, "given_back_as_sides_relax_J_per_m2": {"film": 0.25, "ceramic": 0.53}, "contact_angle_degrees": 49, "metal_surface_energy_J_per_m2": 2.0, "ceramic_surface_energy_mean_of_both_faces_J_per_m2": 2.87, "first_layer_above_highest_ceramic_atom_angstrom": 1.82, "first_layer_to_nearest_ceramic_atom": {"Al–Pt": {"least_angstrom": 5.73, "mean_angstrom": 5.83, "film_atoms": 6, "film_atoms_near_the_least": 6, "near_means_within_angstrom": 0.35}, "Al–O": {"least_angstrom": 1.83, "mean_angstrom": 1.87, "film_atoms": 6, "film_atoms_near_the_least": 6, "near_means_within_angstrom": 0.35}, "Al–Co": {"least_angstrom": 2.82, "mean_angstrom": 3.0, "film_atoms": 6, "film_atoms_near_the_least": 6, "near_means_within_angstrom": 0.35}, "Ni–Pt": {"least_angstrom": 5.99, "mean_angstrom": 6.08, "film_atoms": 6, "film_atoms_near_the_least": 6, "near_means_within_angstrom": 0.35}, "Ni–O": {"least_angstrom": 1.99, "mean_angstrom": 2.19, "film_atoms": 6, "film_atoms_near_the_least": 4, "near_means_within_angstrom": 0.35}, "Ni–Co": {"least_angstrom": 3.08, "mean_angstrom": 3.22, "film_atoms": 6, "film_atoms_near_the_least": 5, "near_means_within_angstrom": 0.35}}, "in_the_top_angstrom_of_a_cell_of_the_bare_face": "1 O and 1 Co", "area_angstrom2": 68.4, "film_principal_strains": [0.0042, -0.016], "angle_as_laid_between_film_shortest_in_plane_bond_and_face_shortest_repeat_degrees": 19.1, "k_mesh": [5, 2, 1], "crystals": ["PtCoO₂ is indexed in R-3m, with a = 2.811 Å, c = 17.763 Å, as DFT relaxed it. It started from the Materials Project's entry mp-19210, which PET-MAD relaxed first.", "NiAl is indexed in Pm-3m, with a = 2.857 Å, as DFT relaxed it. It started from the Crystallography Open Database's entry 9008802, which PET-MAD relaxed first."], "structure_relaxed_by_PET_MAD": {"cell_angstrom": [[0.0, 4.869, 0.0], [-14.057, 0.0, 0.0], [0.0, 0.0, 28.864]], "elements": ["Pt", "Pt", "Pt", "Pt", "Pt", "Pt", "Pt", "Pt", "Pt", "Pt", "O", "O", "O", "O", "O", "O", "O", "O", "O", "O", "Co", "Co", "Co", "Co", "Co", "Co", "Co", "Co", "Co", "Co", "O", "O", "O", "O", "O", "O", "O", "O", "O", "O", "Pt", "Pt", "Pt", "Pt", "Pt", "Pt", "Pt", "Pt", "Pt", "Pt", "O", "O", "O", "O", "O", "O", "O", "O", "O", "O", "Co", "Co", "Co", "Co", "Co", "Co", "Co", "Co", "Co", "Co", "O", "O", "O", "O", "O", "O", "O", "O", "O", "O", "Al", "Al", "Al", "Al", "Al", "Al", "Ni", "Ni", "Ni", "Ni", "Ni", "Ni", "Al", "Al", "Al", "Al", "Al", "Al", "Ni", "Ni", "Ni", "Ni", "Ni", "Ni", "Al", "Al", "Al", "Al", "Al", "Al", "Ni", "Ni", "Ni", "Ni", "Ni", "Ni", "Al", "Al", "Al", "Al", "Al", "Al", "Ni", "Ni", "Ni", "Ni", "Ni", "Ni"], "positions_angstrom": [[-9.838, 0.805, 5.5], [-11.243, 3.24, 5.5], [-7.026, 0.805, 5.5], [-8.432, 3.24, 5.5], [-4.215, 0.805, 5.5], [-5.621, 3.24, 5.5], [-1.404, 0.805, 5.5], [-2.809, 3.24, 5.5], [-12.649, 0.805, 5.5], [-14.055, 3.24, 5.5], [-9.839, 0.812, 7.541], [-11.245, 3.247, 7.541], [-7.028, 0.812, 7.541], [-8.433, 3.247, 7.541], [-4.216, 0.812, 7.541], [-5.622, 3.247, 7.541], [-1.405, 0.812, 7.541], [-2.811, 3.247, 7.541], [-12.65, 0.812, 7.541], [-14.056, 3.247, 7.541], [-11.245, 0.0, 8.509], [-12.65, 2.435, 8.509], [-8.433, 0.0, 8.509], [-9.839, 2.435, 8.509], [-5.622, 0.0, 8.509], [-7.028, 2.435, 8.509], [-2.811, 0.0, 8.509], [-4.216, 2.435, 8.509], [-14.056, 0.0, 8.509], [-1.405, 2.435, 8.509], [-11.245, 1.623, 9.483], [-12.651, 4.058, 9.483], [-8.434, 1.623, 9.483], [-9.84, 4.058, 9.483], [-5.623, 1.623, 9.483], [-7.028, 4.058, 9.483], [-2.811, 1.623, 9.483], [-4.217, 4.058, 9.483], [0.0, 1.623, 9.483], [-1.406, 4.058, 9.483], [-11.245, 1.604, 11.482], [-12.649, 4.044, 11.481], [-8.44, 1.604, 11.485], [-9.844, 4.035, 11.485], [-5.628, 1.613, 11.48], [-7.036, 4.048, 11.482], [-2.813, 1.642, 11.49], [-4.214, 4.054, 11.487], [-0.0, 1.623, 11.48], [-1.411, 4.069, 11.49], [-11.238, 1.581, 13.484], [-12.637, 4.037, 13.482], [-8.447, 1.582, 13.498], [-9.848, 4.011, 13.491], [-5.635, 1.608, 13.478], [-7.046, 4.044, 13.487], [-2.81, 1.673, 13.509], [-4.206, 4.054, 13.498], [-14.049, 1.634, 13.478], [-1.413, 4.085, 13.505], [-9.841, 0.755, 14.441], [-11.252, 3.192, 14.446], [-7.035, 0.788, 14.452], [-8.444, 3.218, 14.449], [-4.219, 0.829, 14.434], [-5.626, 3.229, 14.426], [-1.391, 0.842, 14.444], [-2.814, 3.278, 14.495], [-12.663, 0.8, 14.436], [-14.044, 3.26, 14.438], [-11.312, -0.066, 15.488], [-12.638, 2.398, 15.465], [-8.407, -0.024, 15.484], [-9.843, 2.357, 15.515], [-5.582, -0.036, 15.446], [-7.05, 2.442, 15.452], [-2.809, 0.122, 15.526], [-4.277, 2.414, 15.479], [-14.078, 0.019, 15.461], [-1.356, 2.467, 15.5], [-2.742, 1.001, 17.19], [-0.583, 2.716, 17.193], [-5.27, 4.581, 17.228], [-9.906, 1.423, 17.166], [-7.365, 2.698, 17.231], [-12.054, 4.543, 17.186], [-2.864, 3.529, 17.558], [-0.324, 0.246, 17.418], [-4.899, 2.143, 17.416], [-9.778, 3.75, 17.573], [-7.753, 0.263, 17.421], [-12.315, 2.145, 17.421], [-3.987, 2.811, 19.429], [-1.614, 4.408, 19.332], [-6.321, 1.201, 19.258], [-11.026, 2.859, 19.334], [-8.652, 4.457, 19.434], [-13.349, 1.197, 19.341], [-1.644, 1.949, 19.256], [-13.348, 3.633, 19.302], [-3.984, 0.381, 19.266], [-8.657, 2.019, 19.261], [-6.319, 3.637, 19.247], [-10.993, 0.453, 19.255], [-2.805, 1.198, 21.344], [-0.462, 2.821, 21.344], [-5.148, 4.444, 21.344], [-9.833, 1.198, 21.344], [-7.49, 2.821, 21.344], [-12.176, 4.444, 21.344], [-2.805, 3.632, 21.344], [-0.462, 0.386, 21.344], [-5.148, 2.009, 21.344], [-9.833, 3.632, 21.344], [-7.491, 0.386, 21.344], [-12.176, 2.009, 21.344], [-3.976, 2.821, 23.364], [-1.634, 4.444, 23.364], [-6.319, 1.198, 23.364], [-11.005, 2.821, 23.364], [-8.662, 4.444, 23.364], [-13.348, 1.198, 23.364], [-1.634, 2.009, 23.364], [-13.348, 3.632, 23.364], [-3.976, 0.386, 23.364], [-8.662, 2.009, 23.364], [-6.319, 3.632, 23.364], [-11.005, 0.386, 23.364]]}, "structure_relaxed_by_DFT": {"cell_angstrom": [[0.0, 4.869, 0.0], [-14.057, 0.0, 0.0], [0.0, 0.0, 28.864]], "elements": ["Pt", "Pt", "Pt", "Pt", "Pt", "Pt", "Pt", "Pt", "Pt", "Pt", "O", "O", "O", "O", "O", "O", "O", "O", "O", "O", "Co", "Co", "Co", "Co", "Co", "Co", "Co", "Co", "Co", "Co", "O", "O", "O", "O", "O", "O", "O", "O", "O", "O", "Pt", "Pt", "Pt", "Pt", "Pt", "Pt", "Pt", "Pt", "Pt", "Pt", "O", "O", "O", "O", "O", "O", "O", "O", "O", "O", "Co", "Co", "Co", "Co", "Co", "Co", "Co", "Co", "Co", "Co", "O", "O", "O", "O", "O", "O", "O", "O", "O", "O", "Al", "Al", "Al", "Al", "Al", "Al", "Ni", "Ni", "Ni", "Ni", "Ni", "Ni", "Al", "Al", "Al", "Al", "Al", "Al", "Ni", "Ni", "Ni", "Ni", "Ni", "Ni", "Al", "Al", "Al", "Al", "Al", "Al", "Ni", "Ni", "Ni", "Ni", "Ni", "Ni", "Al", "Al", "Al", "Al", "Al", "Al", "Ni", "Ni", "Ni", "Ni", "Ni", "Ni"], "positions_angstrom": [[-9.838, 0.805, 5.5], [-11.243, 3.24, 5.5], [-7.026, 0.805, 5.5], [-8.432, 3.24, 5.5], [-4.215, 0.805, 5.5], [-5.621, 3.24, 5.5], [-1.404, 0.805, 5.5], [-2.809, 3.24, 5.5], [-12.649, 0.805, 5.5], [-14.055, 3.24, 5.5], [-9.839, 0.812, 7.541], [-11.245, 3.247, 7.541], [-7.028, 0.812, 7.541], [-8.433, 3.247, 7.541], [-4.216, 0.812, 7.541], [-5.622, 3.247, 7.541], [-1.405, 0.812, 7.541], [-2.811, 3.247, 7.541], [-12.65, 0.812, 7.541], [-14.056, 3.247, 7.541], [-11.245, 0.0, 8.509], [-12.65, 2.435, 8.509], [-8.433, 0.0, 8.509], [-9.839, 2.435, 8.509], [-5.622, 0.0, 8.509], [-7.028, 2.435, 8.509], [-2.811, 0.0, 8.509], [-4.216, 2.435, 8.509], [-14.056, 0.0, 8.509], [-1.405, 2.435, 8.509], [-11.245, 1.623, 9.483], [-12.651, 4.058, 9.483], [-8.434, 1.623, 9.483], [-9.84, 4.058, 9.483], [-5.623, 1.623, 9.483], [-7.028, 4.058, 9.483], [-2.811, 1.623, 9.483], [-4.217, 4.058, 9.483], [0.0, 1.623, 9.483], [-1.406, 4.058, 9.483], [-11.242, 1.607, 11.467], [-12.645, 4.046, 11.465], [-8.438, 1.603, 11.473], [-9.84, 4.039, 11.47], [-5.626, 1.619, 11.468], [-7.035, 4.053, 11.47], [-2.81, 1.651, 11.478], [-4.209, 4.058, 11.475], [0.004, 1.626, 11.464], [-1.41, 4.076, 11.475], [-11.236, 1.585, 13.461], [-12.632, 4.04, 13.454], [-8.444, 1.584, 13.474], [-9.846, 4.014, 13.468], [-5.635, 1.614, 13.458], [-7.044, 4.049, 13.465], [-2.805, 1.682, 13.484], [-4.2, 4.058, 13.476], [-14.045, 1.634, 13.45], [-1.414, 4.089, 13.478], [-9.839, 0.757, 14.419], [-11.252, 3.194, 14.423], [-7.035, 0.79, 14.433], [-8.442, 3.221, 14.425], [-4.215, 0.839, 14.415], [-5.62, 3.235, 14.41], [-1.385, 0.845, 14.422], [-2.811, 3.284, 14.472], [-12.66, 0.801, 14.409], [-14.039, 3.263, 14.409], [-11.318, -0.067, 15.468], [-12.639, 2.4, 15.422], [-8.41, -0.025, 15.449], [-9.844, 2.349, 15.49], [-5.58, -0.033, 15.424], [-7.054, 2.445, 15.43], [-2.807, 0.132, 15.497], [-4.265, 2.423, 15.452], [-14.072, 0.016, 15.42], [-1.342, 2.474, 15.479], [-2.736, 0.987, 17.172], [-0.601, 2.719, 17.189], [-5.284, 4.595, 17.218], [-9.919, 1.438, 17.159], [-7.356, 2.687, 17.222], [-12.042, 4.553, 17.181], [-2.875, 3.511, 17.546], [-0.318, 0.252, 17.377], [-4.907, 2.144, 17.393], [-9.773, 3.77, 17.553], [-7.748, 0.266, 17.382], [-12.32, 2.151, 17.378], [-3.99, 2.806, 19.418], [-1.613, 4.404, 19.316], [-6.322, 1.203, 19.244], [-11.031, 2.871, 19.318], [-8.646, 4.467, 19.418], [-13.348, 1.199, 19.323], [-1.656, 1.938, 19.24], [-13.352, 3.634, 19.264], [-3.983, 0.374, 19.231], [-8.661, 2.03, 19.227], [-6.318, 3.639, 19.225], [-10.983, 0.467, 19.239], [-2.805, 1.2, 21.319], [-0.462, 2.823, 21.319], [-5.148, 4.446, 21.319], [-9.834, 1.2, 21.319], [-7.491, 2.823, 21.319], [-12.176, 4.446, 21.319], [-2.805, 3.635, 21.319], [-0.463, 0.388, 21.319], [-5.148, 2.012, 21.319], [-9.834, 3.635, 21.319], [-7.491, 0.388, 21.319], [-12.177, 2.012, 21.319], [-3.977, 2.823, 23.339], [-1.634, 4.446, 23.339], [-6.32, 1.2, 23.339], [-11.005, 2.823, 23.339], [-8.662, 4.446, 23.339], [-13.348, 1.2, 23.339], [-1.634, 2.012, 23.339], [-13.348, 3.635, 23.339], [-3.977, 0.388, 23.339], [-8.662, 2.012, 23.339], [-6.32, 3.635, 23.339], [-11.005, 0.388, 23.339]]}, "notes_on_the_results": {"known_limit": "There is no Hubbard U, and no spin unless the metal is a magnet, so the oxide's metal ions at the cut face may be poorly described. ", "warnings": ["By PET-MAD's energies of known phases, these two would react, by 0.68 eV an atom. This is their contact before any new phase has grown."]}, "run_times": ["search of a film's placings with PET-MAD (128 atoms): 129 s on 16 vCPUs (AMD EPYC).", "r²SCAN+rVV10 relaxation of a slab, 5 runs (48 to 128 atoms): 49 to 281 s each on 16 vCPUs (AMD EPYC)."]}